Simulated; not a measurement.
{"reaction": "[Hf(HPO₄)(H₂O)₆]²⁺ + H₃PO₄ ⇌ [Hf(H₂PO₄)₂(H₂O)₆]²⁺", "what": "Exchange of hydroxide, oxide or water for H₃PO₄, to give Hf(IV) with 2 × phosphate, at a net charge of +2", "ligand": {"name": "phosphate", "as_a_neutral_molecule": "H₃PO₄", "SMILES_without_its_movable_protons,_and_with_its_donors_numbered": "[O-:1]P([O-:2])([O-:3])=[O:4]"}, "about": "An equilibrium in water at 25 °C and infinite dilution, of the sort that decides what wet etches, cleans and polishes dissolve and keep in solution. A complex here has one central atom, and is given in its lowest form found, with whatever number of bound waters that has. Ions and ligands are crossed to fill series, so many of these species would really precipitate, polymerise or react further, or form too slowly to be seen, and none of that is considered.", "series": ["Exchange of hydroxide, oxide or water for H₃PO₄, to give M(IV) with 2 × phosphate, at a net charge of +2", "Exchange of hydroxide, oxide or water for L, with a charge of 0, to give Hf(IV) with 2 × L, at a net charge of +2", "Exchange of hydroxide, oxide or water for H₃PO₄, to give Hf(IV) with n × phosphate, at a net charge of +2", "Exchange of hydroxide, oxide or water for H₃PO₄, to give Hf(IV) with 2 × phosphate, at a net charge of q"], "method": {"solvent": "There are two models of the water, both inside a continuum. The fuller one gives each solute 12 explicit outer waters, beyond any that are bound to its centre. The other has no outer waters. The continuum has no hydrogen bonds, and hydrates small or highly charged ions too weakly, so without outer waters a reaction that neutralises charge is often too favourable by many powers of ten.", "structures": "The learned potential OrbMol-v2, with a cheap continuum and corrections from DFT, searched the number of bound waters, the donors, the protons' places, the shape and the conformation. The lowest forms were then relaxed in B3LYP-D4 by PySCF, in C-PCM water with SMD's radii, with def2-SVP on H to F, def2-TZVP on heavier atoms (less the main groups' f functions), and diffuse functions on N, chalcogens and halogens. They were ranked by their free energy in ωB97M-V, the main method, less 8 kJ/mol for each bound water, which is our estimate of its gain from outer waters. The lowest was given outer waters, as were any close second and any likely form with one or two more bound waters, which may last only among outer ones. The lowest of those was then taken, by that method and the potential's vibrations, or by DFT's own where those were in doubt. It's used in every method. The model with no outer waters uses the form from which that cluster was begun, which needn't be its own lowest. Except under its clusters, a species is described below as it is with no outer waters.", "outer_waters": "The learned potential searched about 250 arrangements of the outer waters on that form, and B3LYP-D4 relaxed the whole of the likeliest cluster in which the solute keeps its protons and ligands. Its vibrations are from one-sided differences of DFT's forces, less the potential's estimate of their anharmonic error. A solute X has the chemical potential of X(H₂O)₁₂, less that of (H₂O)₁₂ at a twelfth of the liquid's concentration. One minimum so stands for the liquid's many arrangements. Bound waters may come off as it relaxes, which leaves more than 12 outer ones, and those further ones are subtracted at water's own chemical potential. The solute's conformation isn't searched again among the waters, so it may keep an inner hydrogen bond that they would really open. A free ligand, or an ion with only water's ligands, usually has the mean of two or three independent searches. Any CCSD(T) value with outer waters is ωB97M-V's, plus what CCSD(T) changes in the reaction without them, in which each proton is for this counted as H₃O⁺ less H₂O. There is none if a species has another form among the waters.", "free_energies": "All methods share the terms for nuclear motion: a rigid rotor with B3LYP-D4's unscaled harmonic vibrations, from differences of its forces, with Grimme's free-rotor entropy for modes under about 100 cm⁻¹. Small imaginary wavenumbers, which waters' nearly free turns often give, count as real. The terms include the spin's multiplicity and the symmetry number, which for a complex and its clusters is that of its donors on the nearest ideal polyhedron, halved if it's chiral and its ligand isn't. A linear complex has the whole molecule's, if that is larger. Other forms, conformers and orbital degeneracy aren't counted. Solutes are at 1 mol/L, and water is the pure liquid.", "stand_ins": "So it searched again, with a closed-shell element standing in for the centre, for the outer waters of [Hf(HPO₄)(H₂O)₆]²⁺, and for the outer waters of [Hf(H₂PO₄)₂(H₂O)₆]²⁺. DFT relaxed both results with the real element, and the second was taken if it was clearly lower or a new form.", "energies": "Final energies are single points by PySCF, in the def2-TZVPD basis with density fitting, in SMD's continuum of water at 25 °C, with SMD18's radii for Br and I and at least 2 Å for each metal. Elements past Kr have def2's scalar-relativistic core potentials, and there is no other relativity, no spin–orbit coupling and no counterpoise correction. The second continuum is C-PCM, with 1.2 times the van der Waals radii (1.32 Å for H, and at least 2.4 Å for metals) and no surface tensions. The values in a vacuum are on the same structures. There most ions with two or more negative charges don't bind their last electrons, which only the basis holds in.", "water": "With outer waters, a water molecule's chemical potential is the step from (H₂O)₁₂ to (H₂O)₁₃, by the means of about 16 searches of each. Without them, it's that of one molecule in the continuum, at 55.34 mol/L.", "properties": "Charges, spins and Wiberg's bond orders are of ωB97M-V's orbitals in SMD, in intrinsic atomic orbitals that are built on the free atoms' Hartree–Fock orbitals. The frontier levels are that calculation's too, where the lowest empty one is often a diffuse state, and the dipole is about the centre of mass.", "tests": "Of 464 species that were searched again with twice the starts, 13 came out over 14 kJ/mol lower with outer waters, which is 2.5 powers of ten in a constant, and 13 as much higher. The largest fall was 25 kJ/mol. Of 925 searches of outer waters on ions that had several, 1 ended over 25 kJ/mol above their middle one, or the lower of two. Such a stray is left out, but wouldn't be noticed in a complex with a ligand, which nearly always has only one. In 189 reactions with no outer waters, ωB97M-V/def2-QZVPPD was 2.9 kJ/mol from the main method on average (4.2% of their free energies' mean size). In 189 reactions with no outer waters, ωB97M-V by Psi4 was 0.9 kJ/mol from the main method on average (1.3% of their free energies' mean size).", "runs": "The runs below include those on rival forms, whose warnings needn't apply to the forms that are used."}, "results": [{"model": "with 12 outer waters", "equation": "[Hf(HPO₄)(H₂O)₆]²⁺ + H₃PO₄ ⇌ [Hf(H₂PO₄)₂(H₂O)₆]²⁺", "known_error": "We found too few measured constants of this sort to check it. As a rough guide, this is the check of our binding constants. Against 553 binding constants that were measured, or follow from measured constants, ωB97M-V's values with 12 outer waters were 2.5 powers of ten off on average (50% of their mean size), with a mean error of +1.8.", "scatter": "Independent searches of one solute's outer waters scatter by about 6 kJ/mol, which here is a standard deviation of about 1.5 in the value.", "log₁₀ K of exchange": {"ωB97M-V": 1.3, "PBE0-D3(BJ)": -0.8, "r²SCAN-D4": -1.1}, "agreement": "The 3 methods differ in sign, and span 2.4, or 185% of ωB97M-V's value. They share the structures and the model of the water, whose errors aren't in that spread."}, {"model": "with no outer waters", "equation": "[Hf(HPO₄)(H₂O)₆]²⁺ + H₃PO₄ ⇌ [Hf(H₂PO₄)₂(H₂O)₆]²⁺", "known_error": "We found too few measured constants of this sort to check it. As a rough guide, this is the check of our binding constants. Against 553 binding constants that were measured, or follow from measured constants, ωB97M-V's values with no outer waters were 9.3 powers of ten off on average (185% of their mean size), with a mean error of +9.3.", "log₁₀ K of exchange": {"ωB97M-V": 6.8, "PBE0-D3(BJ)": 7.5, "r²SCAN-D4": 7.1, "LC-ωPBE-D3(BJ)": 7.3}, "agreement": "The 4 methods agree in sign, and span 0.7, or 10% of ωB97M-V's value. They share the structures and the model of the water, whose errors aren't in that spread.", "in_another_continuum": {"ωB97M-V in C-PCM": 9.9}}], "free_energy's_parts_kJ_per_mol": {"ωB97M-V energy in a vacuum": -178.7, "ωB97M-V SMD solvation": 79.6, "B3LYP-D4 nuclear motion, with spin and symmetry": 60.3, "total with no outer waters": -38.8, "ωB97M-V change to the model with outer waters": 31.3, "total with 12 outer waters": -7.6}, "species": [{"species": "[Hf(HPO₄)(H₂O)₆]²⁺", "spin": "singlet", "coordination_number": 8, "shape": "dodecahedral", "bonds_to_the_centre": [{"donor": "phosphoryl O of HPO₄", "B3LYP-D4_lengths_Å": [2.117, 2.149], "ωB97M-V_bond_orders": [0.61, 0.56]}, {"donor": "H₂O", "B3LYP-D4_lengths_Å": [2.236, 2.24, 2.249, 2.262, 2.28, 2.283], "ωB97M-V_bond_orders": [0.41, 0.4, 0.4, 0.38, 0.36, 0.36]}], "ωB97M-V_charges_e": {"Hf": 1.8, "HPO₄": -1.21, "H₂O, on average": 0.24}, "the_ligands'_movable_protons_are_on": {"phosphoryl O": 1}, "most_positive_proton": {"on": "O", "ωB97M-V_charge_e": 0.453, "B3LYP-D4_bond_length_Å": 0.973}, "ωB97M-V_levels_eV": {"highest filled": -10.88, "lowest empty": 0.328}, "ωB97M-V_dipole_D": 26.72, "ωB97M-V_SMD_solvation_energy_kJ_per_mol": -1161.4, "B3LYP-D4_zero_point_energy_kJ_per_mol": 468.1, "symmetry_number": 1, "searched": {"relaxations by the learned potential": 440, "constitutions ranked by DFT": 42, "forms that DFT began to relax": 11}, "other_forms": [{"form": "[Hf(H₂PO₄)(OH)(H₂O)₅]²⁺", "spin": "singlet", "shape": "pentagonal bipyramidal", "donors": {"phosphoryl O of H₂PO₄": 1, "H₂O": 5, "OH": 1}, "the_ligands'_movable_protons_are_on": {"phosphoryl O": 2}, "free_energy_above_it_with_no_outer_waters_kJ_per_mol": {"ωB97M-V": 1.0, "PBE0-D3(BJ)": -3.8, "r²SCAN-D4": 0.5, "LC-ωPBE-D3(BJ)": 0.1}}, {"form": "[Hf(H₂PO₄)(OH)(H₂O)₄]²⁺", "spin": "singlet", "shape": "pentagonal bipyramidal", "donors": {"phosphoryl O of H₂PO₄": 2, "OH": 1, "H₂O": 4}, "the_ligands'_movable_protons_are_on": {"phosphoryl O": 2}, "free_energy_above_it_with_no_outer_waters_kJ_per_mol": {"ωB97M-V": 0.4, "PBE0-D3(BJ)": -4.5, "r²SCAN-D4": 1.1, "LC-ωPBE-D3(BJ)": -3.2}}, {"form": "[Hf(HPO₄)(H₂O)₇]²⁺", "spin": "singlet", "shape": "tricapped trigonal prismatic", "donors": {"phosphoryl O of HPO₄": 2, "H₂O": 7}, "the_ligands'_movable_protons_are_on": {"phosphoryl O": 1}, "free_energy_above_it_with_no_outer_waters_kJ_per_mol": {"ωB97M-V": 28.8, "PBE0-D3(BJ)": 36.5, "r²SCAN-D4": 29.1, "LC-ωPBE-D3(BJ)": 36.5}}], "forms_compared_with_outer_waters": {"about": "Each is from its own search, and as DFT left it. Their free energies are by ωB97M-V and the learned potential's vibrations, and are unsure by about 10 kJ/mol. ", "forms": [{"form": "[Hf(HPO₄)(H₂O)₆]²⁺", "spin": "singlet", "shape": "dodecahedral", "donors": {"phosphoryl O of HPO₄": 2, "H₂O": 6}, "the_ligands'_movable_protons_are_on": {"phosphoryl O": 1}, "free_energy_kJ_per_mol": 0}, {"form": "[Hf(H₂PO₄)(OH)(H₂O)₅]²⁺", "spin": "singlet", "shape": "pentagonal bipyramidal", "donors": {"phosphoryl O of H₂PO₄": 1, "H₂O": 5, "OH": 1}, "the_ligands'_movable_protons_are_on": {"phosphoryl O": 2}, "free_energy_kJ_per_mol": 4}]}, "its_clusters_with_outer_waters": [{"hydrogen_bonds_given_to_the_outer_waters": 13, "hydrogen_bonds_taken_from_them": 4, "ωB97M-V_charge_on_them_e": 0.78, "B3LYP-D4_bonds_to_the_centre_Å": {"phosphoryl O of HPO₄": [2.167, 2.21], "H₂O": [2.183, 2.216, 2.217, 2.272, 2.275, 2.281]}, "ωB97M-V_chemical_potential_less_that_with_no_outer_waters_kJ_per_mol": -86.0}]}, {"species": "H₃PO₄", "spin": "singlet", "the_ligands'_movable_protons_are_on": {"phosphoryl O": 3}, "most_positive_proton": {"on": "O", "ωB97M-V_charge_e": 0.447, "B3LYP-D4_bond_length_Å": 0.974}, "ωB97M-V_most_negative_donor's_charge_e": -1.07, "ωB97M-V_levels_eV": {"highest filled": -11.411, "lowest empty": 0.732}, "ωB97M-V_dipole_D": 5.22, "ωB97M-V_SMD_solvation_energy_kJ_per_mol": -77.8, "B3LYP-D4_zero_point_energy_kJ_per_mol": 125.3, "symmetry_number": 1, "searched": {"relaxations by the learned potential": 176, "constitutions ranked by DFT": 1, "forms that DFT began to relax": 5}, "its_clusters_with_outer_waters": [{"hydrogen_bonds_given_to_the_outer_waters": 3, "hydrogen_bonds_taken_from_them": 3, "ωB97M-V_charge_on_them_e": 0.23, "ωB97M-V_chemical_potential_less_that_with_no_outer_waters_kJ_per_mol": -22.8}, {"hydrogen_bonds_given_to_the_outer_waters": 3, "hydrogen_bonds_taken_from_them": 5, "ωB97M-V_charge_on_them_e": 0.2, "ωB97M-V_chemical_potential_less_that_with_no_outer_waters_kJ_per_mol": -31.6}, {"hydrogen_bonds_given_to_the_outer_waters": 3, "hydrogen_bonds_taken_from_them": 4, "ωB97M-V_charge_on_them_e": 0.23, "ωB97M-V_chemical_potential_less_that_with_no_outer_waters_kJ_per_mol": -32.0}]}, {"species": "[Hf(H₂PO₄)₂(H₂O)₆]²⁺", "spin": "singlet", "coordination_number": 8, "shape": "dodecahedral", "bonds_to_the_centre": [{"donor": "phosphoryl O of H₂PO₄", "B3LYP-D4_lengths_Å": [2.063, 2.067], "ωB97M-V_bond_orders": [0.66, 0.63]}, {"donor": "H₂O", "B3LYP-D4_lengths_Å": [2.253, 2.253, 2.255, 2.301, 2.305, 2.307], "ωB97M-V_bond_orders": [0.39, 0.4, 0.39, 0.35, 0.34, 0.34]}], "ωB97M-V_charges_e": {"Hf": 1.8, "H₂PO₄, on average": -0.53, "H₂O, on average": 0.21}, "the_ligands'_movable_protons_are_on": {"phosphoryl O": 4}, "most_positive_proton": {"on": "O", "ωB97M-V_charge_e": 0.449, "B3LYP-D4_bond_length_Å": 0.972}, "ωB97M-V_levels_eV": {"highest filled": -11.064, "lowest empty": 0.275}, "ωB97M-V_dipole_D": 37.48, "ωB97M-V_SMD_solvation_energy_kJ_per_mol": -1159.5, "B3LYP-D4_zero_point_energy_kJ_per_mol": 600.9, "symmetry_number": 1.0, "searched": {"relaxations by the learned potential": 308, "constitutions ranked by DFT": 30, "forms that DFT began to relax": 9}, "other_forms": [{"form": "[Hf(H₂PO₄)₂(H₂O)₅]²⁺", "spin": "singlet", "shape": "square antiprismatic", "donors": {"phosphoryl O of H₂PO₄": 3, "H₂O": 5}, "the_ligands'_movable_protons_are_on": {"phosphoryl O": 4}, "free_energy_above_it_with_no_outer_waters_kJ_per_mol": {"ωB97M-V": 2.5, "PBE0-D3(BJ)": 1.1, "r²SCAN-D4": 2.8, "LC-ωPBE-D3(BJ)": 0.3}}], "B3LYP-D4_harmonic_wavenumbers_cm⁻¹": "25 47 48 65 77 95 101 136 144 162 165 174 184 185 192 195 203 206 213 219 229 233 254 259 263 276 284 286 291 296 303 313 326 336 349 359 376 386 389 395 401 412 418 468 470 476 482 489 502 538 546 619 636 644 663 704 730 813 860 873 893 933 943 999 1002 1018 1029 1070 1167 1206 1247 1568 1572 1580 1594 1603 1613 2812 3104 3727 3729 3732 3733 3735 3738 3739 3742 3792 3809 3809 3809 3810 3816", "B3LYP-D4_atoms_Å": "Hf 0.000 0.000 0.000; O 3.049 -1.367 3.119; P 2.490 -0.098 2.354; O 1.217 -0.510 1.587; O 2.073 0.881 3.505; O 3.553 0.421 1.443; O 0.042 2.011 0.476; P 0.085 3.182 1.454; O 0.732 4.415 0.691; O -1.415 3.575 1.809; O 0.820 2.989 2.729; O 2.082 0.447 -0.737; O -1.451 0.252 1.768; O 0.518 -1.508 -1.592; O -0.699 -2.068 0.739; O -2.085 -0.263 -0.816; O -0.141 1.158 -1.990; H -0.007 -2.611 1.153; H -2.773 -0.731 -0.313; H -0.608 2.010 -1.946; H -1.910 -0.555 2.055; H 2.781 0.519 -0.023; H 1.090 -1.253 -2.335; H -2.015 3.670 1.048; H 1.571 1.712 3.197; H -2.230 -0.468 -1.756; H -0.154 -2.119 -1.938; H 2.170 1.211 -1.329; H 0.393 4.582 -0.206; H -0.442 0.714 -2.800; H 2.448 -1.764 3.774; H -2.115 0.961 1.738; H -1.203 -2.655 0.151", "forms_compared_with_outer_waters": {"about": "Each is from its own search, and as DFT left it. Their free energies are by ωB97M-V and the learned potential's vibrations, and are unsure by about 10 kJ/mol. ", "forms": [{"form": "[Hf(H₂PO₄)₂(H₂O)₆]²⁺", "spin": "singlet", "shape": "square antiprismatic", "donors": {"phosphoryl O of H₂PO₄": 2, "H₂O": 6}, "the_ligands'_movable_protons_are_on": {"phosphoryl O": 4}, "free_energy_kJ_per_mol": 0}, {"form": "[Hf(H₂PO₄)₂(H₂O)₅]²⁺", "spin": "singlet", "shape": "square antiprismatic", "donors": {"phosphoryl O of H₂PO₄": 3, "H₂O": 5}, "the_ligands'_movable_protons_are_on": {"phosphoryl O": 4}, "free_energy_kJ_per_mol": 29}]}, "its_clusters_with_outer_waters": [{"hydrogen_bonds_given_to_the_outer_waters": 13, "hydrogen_bonds_taken_from_them": 4, "ωB97M-V_charge_on_them_e": 0.86, "B3LYP-D4_bonds_to_the_centre_Å": {"phosphoryl O of H₂PO₄": [2.078, 2.086], "H₂O": [2.226, 2.236, 2.271, 2.291, 2.292, 2.311]}, "ωB97M-V_chemical_potential_less_that_with_no_outer_waters_kJ_per_mol": -83.5}], "the_first_cluster's_B3LYP-D4_atoms_Å": "Hf 0.000 0.000 0.000; O 2.486 -0.216 3.793; P 2.175 0.774 2.607; O 0.999 0.191 1.821; O 1.701 2.068 3.371; O 3.367 1.038 1.729; O -0.375 2.042 0.078; P -0.347 3.433 0.702; O -0.486 4.462 -0.488; O -1.638 3.637 1.587; O 0.843 3.748 1.560; O 2.056 0.675 -0.563; O -1.731 0.249 1.481; O 1.006 -1.678 -1.153; O -0.269 -1.957 1.163; O -1.840 -0.796 -0.966; O -0.025 0.682 -2.208; H 0.451 -2.198 1.802; H -2.301 -1.589 -0.573; H -0.053 1.643 -2.447; H -2.165 -0.568 1.822; H 2.675 0.806 0.202; H 1.520 -1.405 -1.955; H -2.450 3.159 1.255; H 1.358 2.773 2.729; H -1.797 -0.983 -1.937; H 0.415 -2.434 -1.422; H 2.196 1.457 -1.160; H -0.215 4.088 -1.386; H -0.501 0.159 -2.885; H 2.296 -1.171 3.531; H -2.454 0.857 1.203; H -0.530 -2.770 0.706; O 1.847 -2.568 2.782; H 2.443 -2.677 1.990; H 1.877 -3.403 3.273; O -2.893 -3.070 -0.056; H -3.778 -3.293 -0.383; H -3.009 -2.833 0.896; O -3.045 -1.993 2.470; H -2.558 -2.430 3.188; H -3.926 -1.813 2.835; O 4.533 1.128 -3.188; H 4.861 1.324 -4.079; H 3.844 0.437 -3.313; O 2.794 2.851 -1.958; H 3.150 3.222 -1.110; H 3.526 2.384 -2.427; O 0.295 3.316 -2.705; H 0.164 3.736 -3.568; H 1.277 3.238 -2.561; O -0.736 -3.581 -1.903; H -1.479 -3.594 -1.264; H -0.456 -4.503 -2.009; O -1.329 -1.382 -3.550; H -1.102 -2.293 -3.265; H -2.057 -1.465 -4.184; O 2.341 -0.644 -3.314; H 2.199 -1.096 -4.161; H 1.660 0.054 -3.281; O 3.442 3.633 0.579; H 2.521 3.820 0.872; H 3.605 2.754 0.983; O -3.639 2.101 0.745; H -3.864 2.163 -0.198; H -4.485 2.140 1.219; O 3.189 -2.540 0.472; H 3.545 -3.366 0.113; H 2.446 -2.298 -0.123"}], "run_times": ["a search by a learned potential (OrbMol-v2, with a cheap continuum), with single points and forces by B3LYP-D4 in C-PCM water in PySCF, 3 runs (28 to 36 atoms): 584 to 1,357 s each on 16 vCPUs (AMD EPYC).", "relaxation of the likeliest forms by B3LYP-D4 in C-PCM water, in PySCF, 3 runs (28 to 33 atoms): 552 to 2,057 s each on 16 vCPUs (AMD EPYC, Intel Xeon).", "a search by a learned potential (OrbMol-v2, with a cheap continuum), with single points by B3LYP-D4 in C-PCM water in PySCF, 2 runs (3 to 8 atoms): 18 to 64 s each on 8 vCPUs (AMD EPYC).", "relaxation of the likeliest forms by B3LYP-D4 in C-PCM water, in PySCF, 2 runs (3 to 8 atoms): 17 to 136 s each on 4 vCPUs (AMD EPYC).", "vibrations by B3LYP-D4 in C-PCM water, in PySCF, 2 runs (3 to 8 atoms): 5 to 113 s each on 4 vCPUs (AMD EPYC).", "def2-TZVPD single points in PySCF, in four functionals in SMD water, and in ωB97M-V also in C-PCM and a vacuum, 8 runs (3 to 25 atoms): 11 to 1,151 s each on 4 vCPUs (AMD EPYC, Intel Xeon).", "def2-TZVPD single points in PySCF, in four functionals in SMD water, and in ωB97M-V also in C-PCM and a vacuum, 5 runs (28 to 33 atoms): 661 to 1,693 s each on 8 vCPUs (AMD EPYC, Intel Xeon).", "vibrations by B3LYP-D4 in C-PCM water, in PySCF, 4 runs (22 to 28 atoms): 750 to 1,588 s each on 16 vCPUs (AMD EPYC, Intel Xeon).", "a search of outer waters by a learned potential (OrbMol-v2, with a cheap continuum), 7 runs (44 to 69 atoms): 655 to 2,126 s each on 32 vCPUs (AMD EPYC).", "relaxation with outer waters by B3LYP-D4 in C-PCM water, in PySCF, 8 runs (61 to 69 atoms): 1,184 to 4,568 s each on 32 vCPUs (AMD EPYC, Intel Xeon).", "a search of outer waters by a learned potential (OrbMol-v2, with a cheap continuum), with a closed-shell stand-in for the centre, 4 runs (61 to 69 atoms): 1,014 to 2,328 s each on 32 vCPUs (AMD EPYC, Intel Xeon).", "def2-TZVPD single points in PySCF, in three functionals in SMD water, 2 runs (61 atoms): 1,062 to 1,237 s each on 32 vCPUs (AMD EPYC, Intel Xeon).", "vibrations with outer waters by B3LYP-D4 in C-PCM water, in PySCF, 12 runs (44 to 69 atoms): 1,465 to 5,342 s each on 32 vCPUs (AMD EPYC, Intel Xeon).", "relaxation with outer waters by B3LYP-D4 in C-PCM water, in PySCF, 3 runs (44 atoms): 554 to 872 s each on 16 vCPUs (AMD EPYC, Intel Xeon).", "def2-TZVPD single points in PySCF, in three functionals in SMD water, 3 runs (44 atoms): 518 to 603 s each on 16 vCPUs (Intel Xeon).", "vibrations by B3LYP-D4 in C-PCM water, in PySCF, 2 runs (30 to 33 atoms): 1,449 to 1,787 s each on 32 vCPUs (AMD EPYC).", "def2-TZVPD single points in PySCF, in three functionals in SMD water, 2 runs (66 to 69 atoms): 886 to 1,208 s each on 60 vCPUs (Intel Xeon)."]}